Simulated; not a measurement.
{"formula": "Mg7NiO8", "space_group": "P4/mmm", "property": "surface energy and band edges", "of": {"face": "(2 0 1)", "terminations": ["Mg2O2, with Mg2O2 at 0.51 Å and MgNiO2 at 1.02 Å beneath it as cut", "Mg2O2, with MgNiO2 at 0.51 Å beneath it as cut"]}, "method": {"name": "r²SCAN+U (U = 2.4 eV on Ni) on a slab, with HSE06 for the band edges that are marked so", "program": "dft", "known_error": "Magnets with a gap are untested, and on ten faces of other crystals ionisation energies were on average 0.8 eV too low in r²SCAN and 0.4 eV off in HSE06, and up to 1.7 and 1.1 too low. No slab in those tests had a U."}, "notes": ["The slab was started in the crystal's magnetic order, and no other was tried at the face.", "The band edges are the crystal's own, and leave out the face's states in the gap, which either side may hold.", "The moments are sizes, for each element's outermost atoms, however deep those lie. Each is within a sphere whose radius is about 0.4 of its atom's shortest bond, so a change in that bond at the face changes the value by that alone.", "The cut breaks 24.7 Mg–O (2.09 to 2.11 Å) and 2.7 Ni–O (2.10 Å) bonds per nm², for the two new faces together.", "The slab's two sides differ, so its energy and stress are their means, and any pair of numbers is in the order of the terminations.", "With a U, the d or f electrons at a face may have several states, and no other was sought.", "The slab is bare and stoichiometric. A learned potential (PET-OMat) chose its cut and starting positions, from which r²SCAN+U relaxed it, with its middle held. A reconstruction may have been missed.", "The remaining notes are on the crystal's structure and ground state.", "In our tests on oxides of divalent Mn or Ni, the gap in r²SCAN with a U was mostly too narrow, by up to 1.8 eV.", "r²SCAN+U can choose the wrong magnetic order, or give one to a crystal that really has none."], "structure": {"cell": {"a": 4.203, "c": 8.399}, "sites": [["Mg", "1a", 0, 0, 0], ["Mg", "1b", 0, 0, 0.5], ["Mg", "1c", 0.5, 0.5, 0], ["Mg", "4i", 0, 0.5, 0.2513], ["Ni", "1d", 0.5, 0.5, 0.5], ["O", "2e", 0, 0.5, 0.5], ["O", "2f", 0, 0.5, 0], ["O", "2g", 0, 0, 0.2508], ["O", "2h", 0.5, 0.5, 0.2491]], "relaxed_in": "r²SCAN+U (U = 2.4 eV on Ni)", "starting_structure": "a calculated one, made by putting other elements into a structure from the Materials Project or the Crystallography Open Database and relaxing it with the learned potential PET-OMat", "slab": {"atoms": 256, "thickness_A": 16.3, "surface_cell": {"a": 8.41, "b": 17.82, "gamma": 76.4}}}, "values": {"mean_surface_energy_J_per_m2": 1.48, "ionisation_energy_eV": [5.21, 5.22], "electron_affinity_eV": [1.12, 1.13], "ionisation_energy_hse06_eV": [5.81, 5.81], "electron_affinity_hse06_eV": [0.48, 0.49], "filled_surface_states_above_valence_top_eV": 0.52, "empty_surface_states_below_conduction_bottom_eV": 0.48, "mean_tensile_surface_stress_averaged_over_directions_N_per_m": 2.2, "outer_atoms_move_out_from_slab_middle_A": [{"Mg": -0.01, "O": 0.07}, {"Mg": -0.01, "O": 0.06}], "moment_within_spheres_of_topmost_atoms_μB": [{"Ni": 1.63}, {"Ni": 1.62}], "their_moment_within_spheres_in_the_crystal_μB": [{"Ni": 1.66}, {"Ni": 1.66}]}, "ground_state": {"method": "r²SCAN+U", "program": "dft", "energy_above_hull_meV_per_atom": 1, "magnetic_order": "antiferromagnetic"}, "notes_on_the_results": {"notes": ["Another cut of this face gives 1.49 J/m², as the mean of its two sides."]}, "run_times": {"this_property": ["The learned potential PET-OMat, first guess at the structure, which DFT may not use (32 atoms): 8 s on 4 vCPUs (AMD EPYC).", "The learned potential PET-OMat, screening and relaxations of candidate slabs, 5 runs: from 12 s (at most 96 atoms) to 4.0 min (at most 200 atoms, 7 faces) on 16 vCPUs (AMD EPYC), summing to 7.3 min.", "r²SCAN+U single point, 15 runs (spin-polarised): from 11 s (32 atoms, 108 k-points) to 4.0 min (160 atoms, 9 k-points, cell with vacuum) on 16 vCPUs, summing to 19 min.", "r²SCAN+U single point, 4 runs (spin-polarised): from 11 s (32 atoms, 48 k-points) to 59 s (64 atoms, 16 k-points, cell with vacuum) on 4 vCPUs, summing to 2.2 min.", "r²SCAN+U single point, 4 runs (256 atoms, 9 k-points, spin-polarised, cell with vacuum): 4.8 to 7.1 min each on 32 vCPUs (AMD EPYC), summing to 24 min.", "r²SCAN+U relaxation in a fixed cell (64 atoms, 9 k-points, spin-polarised, cell with vacuum, 4 steps): 31 s on 4 vCPUs (AMD EPYC 9R45).", "r²SCAN+U relaxation in a fixed cell, 8 runs (spin-polarised, cell with vacuum): from 26 s (96 atoms, 9 k-points, 4 steps) to 3.4 min (256 atoms, 2 k-points, 4 steps) on 16 vCPUs (AMD EPYC), summing to 13 min.", "r²SCAN+U relaxation in a fixed cell (64 atoms, 9 k-points, spin-polarised, cell with vacuum, 4 steps): 5 s on one H100 GPU.", "r²SCAN+U single point with band energies, 3 runs (spin-polarised, cell with vacuum): from 80 s (96 atoms, 16 k-points, bands at 17 k-points) to 3.6 min (160 atoms, 9 k-points, bands at 16 k-points) on 16 vCPUs (AMD EPYC), summing to 6.7 min.", "r²SCAN+U single point with band energies (32 atoms, 32 k-points, bands at 1 k-point, spin-polarised): 16 s on 4 vCPUs (AMD EPYC).", "r²SCAN+U single point with band energies, 2 runs (256 atoms, 9 k-points, bands at 15 k-points, spin-polarised, cell with vacuum): 15 to 16 min each on 32 vCPUs (AMD EPYC).", "HSE06 single point with band energies (32 atoms, 32 k-points, bands at 2 k-points, spin-polarised): 47 s on 16 vCPUs (AMD EPYC).", "HSE06 single point, 2 runs (64 atoms, 9 k-points, spin-polarised, cell with vacuum): 43 to 45 min each on 16 vCPUs (AMD EPYC).", "HSE06 single point, 3 runs (spin-polarised, cell with vacuum): from 52 min (96 atoms, 4 k-points) to 5.4 h (160 atoms, 2 k-points) on 32 vCPUs, summing to 11 h.", "Together these used 424 vCPU-hours and 5 s of an H100.", "These runs were for 5 cuts of its faces together."]}}